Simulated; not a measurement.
{"formula": "CoNi2Ir", "space_group": "Pmm2", "property": "Bader charges", "method": {"name": "r²SCAN, with Bader's analysis of the density", "program": "our DFT code", "known_error": "In our tests on over 100 crystals, our DFT code's and VASP's mean charges of an element differed by 0.01 e in the median, and by about 0.3 e at most, in perchlorates, where our DFT code's match a calculation with all the electrons."}, "notes": ["A Bader charge is not an oxidation state: in a salt it's usually smaller, and in an alloy it also counts how the atoms share the space.", "Our own script averages the atoms' charges, and gives any maximum of the density on a bond between two like atoms of a non-metal or metalloid to those atoms.", "Electrons between the atoms, as in an electride, count as an atom's unless the density has a maximum there.", "The values leave out spin–orbit coupling.", "The remaining notes are on the crystal's structure and ground state.", "r²SCAN puts the magnetic metals Cr, Fe and Co too low in energy beside many of their compounds, so one that has been made can seem unstable, most of all where that element is among its competing phases.", "The magnetic orders were compared without spin–orbit coupling, which is strong on Ir, and can change which is lowest.", "r²SCAN can give a metal moments that are too large, or that the real one lacks, and can choose the wrong order."], "structure": {"cell": {"a": 2.586, "b": 4.123, "c": 4.417}, "sites": [["Co", "1a", 0, 0, 0], ["Ni", "1c", 0.5, 0, 0.486], ["Ni", "1d", 0.5, 0.5, 0.1698], ["Ir", "1b", 0, 0.5, 0.6684]], "relaxed_in": "r²SCAN", "starting_structure": "a calculated one from the Alexandria database"}, "values": {"mean_charges_e": {"Co": 0.34, "Ni": 0.08, "Ir": -0.5}, "mean_basin_volumes_Å3": {"Co": 10.5, "Ni": 10.4, "Ir": 15.8}}, "ground_state": {"method": "r²SCAN", "program": "our DFT code", "energy_above_hull_meV_per_atom": 40, "magnetic_order": "ferromagnetic"}, "run_times": {"this_property": ["Our DFT code, r²SCAN single point with Bader charges (4 atoms, 4,356 k-points, spin-polarised): 82 s on 16 vCPUs (Intel Xeon)."]}}